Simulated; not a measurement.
{"formula": "CuAuGa2O4", "space_group": "P-6m2", "property": "point defect", "of": {"defect": "Ga vacancy"}, "method": {"name": "HSE06 supercell at one k-point, with the atoms held where r²SCAN left them after a search in PBEsol, and corrected for its size", "program": "VASP 6.6.1, with our DFT code for the band gap and the permittivities, and pydefect 0.10.1 for the correction"}, "notes": ["Charges from +1 to −3 were calculated, in a supercell of 96 atoms whose images lie 10.3 Å apart. There, at one mean-value k-point, away from Γ, VASP relaxed 26 defect structures with PBEsol, and then, with r²SCAN, the best at each charge that the defect held. A relaxation stops, often at its first step in the second functional, once it is predicted to gain under 4 meV more in the first or 8 meV in the second, and that gain is counted. One that runs out of steps may have up to 50 meV left. The size correction (after Kumagai and Oba) uses a static permittivity of 8.1 to 12.3 by axis.", "At a charge of −1 or above, the vacancy's holes can bond the anions around it in many ways. So further starting structures brought those anions together, or moved one towards the empty site. The most promising new structures, if any, were also relaxed in r²SCAN, and count where it finds them clearly lower. A still lower one isn't ruled out.", "The remaining notes are on the crystal's structure and ground state.", "r²SCAN binds monovalent Cu in oxides too weakly against divalent Cu and the metal, by about 0.1 eV for each Cu atom in our test against measurement. So it makes Cu₂O unstable against CuO and Cu, though the real one is stable.", "r²SCAN puts Cu's and Ag's filled d levels too high, so such a compound's gap is typically 0.8 to 1.5 eV too narrow, and can close."], "caution": "Some of these results are doubtful; see the notes after them.", "values": {"host_band_gap_eV": 1.49, "stable_charges": [0, -1, -2, -3], "transition_levels": [{"charges": "0/-1", "above_valence_band_eV": null, "below_conduction_band_eV": null}, {"charges": "-1/-2", "above_valence_band_eV": null, "below_conduction_band_eV": null}, {"charges": "-2/-3", "above_valence_band_eV": null, "below_conduction_band_eV": null}]}, "structure": {"cell": {"a": 2.986, "c": 11.879}, "sites": [["Cu", "1a", 0, 0, 0], ["Au", "1d", "1/3", "2/3", 0.5], ["Ga", "2i", "2/3", "1/3", 0.2402], ["O", "2g", 0, 0, 0.1556], ["O", "2h", "1/3", "2/3", 0.3236]], "relaxed_in": "r²SCAN", "starting_structure": "a calculated one from the Open Quantum Materials Database"}, "ground_state": {"method": "r²SCAN", "program": "our DFT code", "energy_above_hull_meV_per_atom": 77, "magnetic_order": "none"}, "notes_on_the_results": {"notes": ["VASP then ran HSE06 on three of the defect's structures and on the perfect cell, with the atoms held. Those are the states that were stable in r²SCAN or might become so, and the hybrid hasn't tested any other charge. The valence-band top is the perfect cell's highest level, moved by r²SCAN's step from its k-point to the true top, and the gap of 1.5 eV is HSE06's by our DFT code. These values leave out spin–orbit coupling, which narrows the ground state's gap by 0.09 eV.", "A carrier is widely spread in the hybrid. In so small a cell its exchange with itself and the size correction then make its level too deep, so that isn't settled. In our tests such acceptors came out 0.15 to 0.35 eV deeper than measured.", "As the Fermi level rises through the gap, the defect's charge goes from 0 to −1, then −2, then −3. (0/−1) is shallow: no deeper state of its hole was found, and a hydrogen-like model with a calculated band mass of 0.49 free-electron masses binds it by roughly 0.058 eV. (−1/−2) isn't settled, and came out 0.31 eV above the valence-band top and 1.18 eV below the conduction-band bottom. (−2/−3) isn't settled, and came out 0.90 eV above the valence-band top and 0.60 eV below the conduction-band bottom. No positive state was found to be stable in the gap.", "Counting from the valence-band top, the study from r²SCAN's energies, in the same gap, has (0/−1) shallow, about 0.058 eV from the valence-band top by a hydrogen-like model; (−1/−2) at 0.23 eV; (−2/−3) at 0.60 eV.", "At a charge of −3, its 6 nearest O (at first 1.99 Å away) move about 0.2 Å outwards. At a charge of −2, with one unpaired electron and 63% of the atoms' spin on five Au, its 6 nearest O (at first 1.99 Å away) move about 0.2 Å outwards. At a charge of −1, its 6 nearest O (at first 1.99 Å away) move about 0.2 Å outwards.", "At a charge of −1 and −2 a carrier has a wide orbital, which in so small a cell gains up to 0.12 eV too much by exchange with itself, so it may be bound that much less."], "on_the_method": {"known_error": "This sort of defect wasn't checked systematically, but donors' levels deeper than 0.1 eV were 0.3 eV from measured ones on average, and anion vacancies' 0.5 eV."}}, "run_times": {"this_property": ["Our DFT code, r²SCAN single point (8 atoms, 128 k-points): 10 s on 4 vCPUs (Intel Xeon).", "Our DFT code, HSE06 single point with band energies (8 atoms, 243 k-points, bands at 2 k-points): 48 s on 16 vCPUs (Intel Xeon).", "Our DFT code, r²SCAN single point with band energies (8 atoms, 300 k-points, bands at 4 k-points): 9 s on 4 vCPUs (Intel Xeon).", "Our DFT code, r²SCAN DFPT Γ-point phonons, permittivity and Born charges with their ground state (8 atoms, 243 k-points, further k-points of its own for the field's response): 52 s on 16 vCPUs (Intel Xeon).", "pydefect, finite-size charge corrections, 30 runs: 2 to 3 s each on 4 vCPUs, summing to 63 s.", "Its runs, timed or not, include those on the perfect crystal, and the semilocal search for the defect's structures."]}}